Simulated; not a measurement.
{"material": "amorphous Hf₃₉Al₃₆Ti₂₅ oxide", "nominal_atomic_percent": {"Al": 12.77, "Hf": 13.83, "O": 64.54, "Ti": 8.87}, "how_its_cells_were_made": "The learned potential PET-MAD-S 1.6 cooled 6 melts of about 102 atoms (starting temperature 3800 to 4400 K) at 84 to 96 K/ps, with its pressure corrected to DFT's, to 45% of their starting temperature, and then to 300 K in a few ps. VASP, in r²SCAN+rVV10 without spin, then relaxed each glass's atoms and volume at 0 K. Springs kept the hot anions from pairing. So fast a quench leaves more disorder than a real glass has, and the composition may really crystallise or unmix.", "cell": "Number 5 of 6. One cell's values scatter about the glass's.", "atoms_in_the_cell": {"Al": 12, "Hf": 14, "O": 64, "Ti": 9}, "structure": {"method": "A learned potential's quench, last relaxed in r²SCAN+rVV10 by our DFT code.", "cubic_cell_side_angstrom": 10.449, "positions_angstrom": {"Al": [[9.97, 4.44, 2.35], [3.37, 8.04, 0.83], [6.84, 4.87, 1.56], [9.44, 2.01, 4.42], [5.68, 5.66, 6.6], [2.32, 8.85, 5.63], [5.18, 8.66, 6.51], [1.14, 6.69, 1.2], [1.42, 2.05, 3.0], [7.75, 7.82, 7.86], [7.56, 3.38, 6.72], [9.99, 3.72, 7.33]], "Hf": [[4.06, 10.17, 3.6], [4.92, 7.16, 3.52], [6.15, 7.55, 10.28], [3.31, 9.85, 8.69], [3.3, 4.54, 4.84], [1.14, 6.81, 8.16], [9.08, 5.21, 9.77], [4.63, 1.78, 6.35], [7.16, 0.29, 8.04], [10.4, 9.76, 9.24], [3.11, 4.3, 1.57], [1.6, 1.48, 6.49], [5.97, 2.69, 3.34], [9.77, 9.11, 6.03]], "O": [[7.43, 3.89, 0.1], [9.16, 3.17, 5.85], [1.08, 7.63, 6.29], [5.46, 8.95, 4.78], [6.6, 9.47, 0.89], [10.03, 3.18, 10.24], [0.65, 10.24, 7.14], [0.27, 6.46, 10.09], [9.72, 5.31, 3.87], [5.16, 5.82, 9.68], [2.97, 2.95, 6.06], [6.99, 8.98, 8.96], [7.68, 1.76, 3.91], [3.1, 8.3, 4.14], [8.81, 5.35, 1.34], [1.79, 2.46, 1.25], [4.16, 0.32, 10.28], [3.8, 5.55, 3.09], [5.24, 10.26, 7.37], [0.76, 9.2, 4.59], [6.84, 6.88, 4.07], [1.72, 8.59, 1.1], [2.79, 5.81, 8.01], [1.1, 4.97, 1.79], [5.27, 3.8, 1.71], [8.42, 3.56, 8.26], [5.12, 1.07, 2.26], [0.84, 2.73, 7.88], [2.89, 6.34, 0.79], [1.66, 8.62, 8.96], [9.29, 9.11, 0.32], [7.95, 1.29, 1.13], [6.7, 1.88, 6.75], [2.79, 3.22, 3.33], [7.29, 4.34, 3.25], [3.47, 8.57, 6.99], [6.17, 6.54, 1.58], [3.05, 0.21, 5.42], [7.65, 9.33, 6.46], [7.73, 6.58, 9.22], [7.24, 5.0, 6.11], [4.32, 8.32, 9.81], [5.16, 3.43, 4.96], [10.08, 10.41, 2.42], [0.54, 7.37, 2.8], [1.53, 5.38, 5.09], [2.96, 3.7, 9.94], [9.51, 8.27, 7.96], [2.26, 0.36, 2.84], [7.71, 9.49, 3.31], [10.18, 5.36, 7.85], [4.51, 6.15, 5.41], [1.36, 0.68, 9.72], [0.8, 1.75, 4.71], [9.06, 0.41, 5.26], [4.42, 8.63, 2.13], [6.5, 1.51, 9.51], [6.15, 7.28, 7.16], [8.97, 0.8, 8.84], [5.12, 4.21, 7.49], [10.11, 2.78, 2.88], [9.18, 7.19, 5.33], [5.43, 0.94, 4.65], [3.22, 1.23, 7.82]], "Ti": [[1.37, 2.48, 9.96], [8.24, 2.34, 10.07], [1.03, 9.36, 2.72], [8.0, 5.71, 4.51], [4.02, 4.81, 8.86], [7.25, 10.43, 4.69], [0.42, 6.68, 4.54], [5.71, 0.6, 0.59], [8.4, 10.0, 1.6]]}}, "density": {"method": "The volume that VASP's r²SCAN+rVV10 gave after the learned potential's quench.", "known_error": "It was 4% from the measured density (root mean square) in 45 oxide glasses and dense films.", "g_per_cm3": 6.23}, "thermal_conductivity": {"method": "Calculated by the harmonic theory of Allen and Feldman, in r²SCAN+rVV10 without spin, by our plane-wave PAW DFT code. That relaxed the cell's atoms again at its volume, to 0.003 eV/Å, and found its force constants by perturbation theory, at 500 eV and Γ. They were interpolated to 4×4×4 wavevectors, with the long-ranged forces of the Born charges. A mode's diffusivity sums its couplings to the others by the heat flux, and we gave that sum's delta function a Gaussian's standard deviation of 1.3 meV, which is four spacings of the lower half of the modes. The modes have Bose–Einstein statistics, and the structure is frozen at every temperature. Anharmonicity, the long free paths of sound waves, any electrons' heat and a film's interfaces are left out.", "known_error": "It usually reads low, and it failed its check on films. For about 55 bulk oxide glasses at room temperature, it gave a median 0.8 of the measured value, and 0.65 to 1.1 for eight in ten. About a quarter of those were measured as diffusivities, which we multiplied by our own heat capacities. For 19 oxide and nitride films the median was 0.8 too, but that range was 0.5 to 1.6, and it predicted the changes between one laboratory's films no better than assuming none. In–Zn and In–Ga–Zn oxides read 0.45 to 0.75, and no oxide of Hf or Zr could be checked. Other temperatures are nearly unchecked, and the cold values can be much lower still, as Si₃N₄'s was at 100 K.", "at_300_k_w_per_m_k": 0.923, "along_x_y_and_z_at_300_k_w_per_m_k": [0.968, 0.927, 0.873], "by_temperature_w_per_m_k": {"100 K": 0.39, "150 K": 0.579, "200 K": 0.728, "250 K": 0.84, "300 K": 0.923, "400 K": 1.03, "500 K": 1.09, "600 K": 1.13}}, "dielectric_response": {"method": "Perturbation theory in r²SCAN+rVV10 by our DFT code, on a shifted 2×2×2 mesh, with the ions' part from the harmonic modes at Γ. One soft mode can dominate that part in a cell.", "known_error": "These weren't themselves checked against measurements. In 356 oxide cells both constants were a median 2% above those of a method in VASP, whose static constant erred by about 25% against measured oxides. That one was 1.6 to 1.8 times too high for five of nine films with much La or Zr, and only 0.4 to 0.6 of the four highest measured constants, those of Nb₂O₅, SrTa₂O₆, LaLuO₃ and a bismuth borate.", "electronic_dielectric_constant": 4.16, "static_dielectric_constant": 18.3, "mean_born_charges_e": {"Al": 3.02, "Hf": 5.07, "O": -2.32, "Ti": 4.6}}, "run_times": ["r²SCAN+rVV10 relaxation, perturbation theory with a field and Allen–Feldman sums in our DFT code (99 atoms): 533 s on 16 vCPUs (AMD EPYC)."]}